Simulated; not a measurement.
{"formula": "V2GeC", "space_group": "P6_3/mmc", "property": "the optical frequencies, with the atoms that move in each", "method": {"name": "lattice dynamics at Γ, starting from the crystal as relaxed in AM05", "program": "VASP 6.6.1", "run_in": "AM05", "as_run": ["VASP calculated the vibrations at Γ from displacements in AM05, for the relaxed crystal."], "in_general": "The harmonic frequencies at the zone centre of the primitive cell are calculated in the ground state's own method and magnetic order, for a metal or an insulator. They leave out the longitudinal shift, anharmonicity and the rest of the zone, so they can't show that a crystal is stable. Against 15 or more crystals' measurements, r²SCAN's and HSE06's highest frequency was typically 2 or 3% off, more if soft. Our DFT code gives the force constants, or VASP the forces on displaced atoms, from which our own scripts take them. The scripts impose the crystal's symmetry and the acoustic sum rule, and find the modes."}, "notes": ["VASP calculated the vibrations at Γ from displacements in AM05, for the relaxed crystal."], "structure": {"cell": {"a": 2.96, "c": 12.111}, "sites": [["V", "4f", "1/3", "2/3", 0.5881], ["Ge", "2c", "1/3", "2/3", 0.25], ["C", "2a", 0, 0, 0]], "relaxed_in": "AM05", "starting_structure": "a calculated one from the Materials Project"}, "values": {"lowest_optical_vibration_at_Γ_in_cm⁻¹": 116, "highest_vibration_at_Γ_without_the_longitudinal_shift_in_cm⁻¹": 707}, "notes_on_the_results": {"notes": ["Optical vibrations at Γ in cm⁻¹, each with the element that has the largest share of its kinetic energy: 116 (×2, 97% Ge), 121 (×2, 90% V), 157 (×2, 61% Ge), 164 (91% V), 196 (89% Ge), 267 (×2, 97% V), 272 (×2, 100% V), 286 (61% Ge), 330 (100% V), 365 (89% V), 659 (91% C), 660 (90% C), 703 (×2, 90% C), 707 (×2, 90% C).", "Each element's frequency in cm⁻¹, if one of its atoms moved in every primitive cell, all in step, with the other atoms held, as a root mean square over sites and directions: V 274, Ge 163 and C 656. That leaves out the forces between an atom and its own copies, the nearest 3.0 Å away, so an atom that moved alone could be far faster. The root mean square of all the frequencies at Γ, with the three acoustic ones as zero, is 390 cm⁻¹."]}, "run_times": {"this_calculation": ["VASP, AM05 forces in one displaced cell for Γ phonons, 5 runs (8 atoms, 1,156 k-points): 2.1 to 7.5 min each on 16 vCPUs, summing to 22 min."]}}